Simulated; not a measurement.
{"formula": "LuAgSe2", "space_group": "P2_12_12_1", "property": "orbital make-up of the electronic states", "method": {"name": "r²SCAN, with Löwdin's projections of the states", "program": "our DFT code", "known_error": "In our tests on 61 crystals, our DFT code and VASP agreed within 0.05 eV on a centre and 1 point on a share nine times in ten, but another choice of orbitals often changes a share by 10 to 60% of itself, and typically moves a centre by 0.1 eV, or by 0.3 for an early metal's d and 0.7 for a metal's p."}, "notes": ["Our DFT code projects the states on free atoms' orbitals, made orthogonal by Löwdin's method, and our own script averages over energy, so counts and shares are approximate.", "A shell's centre is the mean energy of the middle 80% of its filled states, over all its element's atoms, and its marks are the means around their 10% and 90% points. Its count includes its share of the bonds, so a formally empty shell has one too.", "Energies are from the valence-band top, and states are counted down to −12 eV, or −17 for Lu 5d and Se 4p. A shell may have gaps between its marks, so its centre is a mean and needn't be a level. Weight in a distant band can pull a mark far out, and the centre too.", "The shares of the highest filled and the lowest empty state are means over any states that are degenerate with them. Those within 0.3 eV can differ, since a flatter band nearby can outweigh that state.", "The rest of the states lies in shells that aren't named, such as most elements' outer s, or in no orbital, as between the atoms. Most metals' empty p shells aren't projected on, so their neighbours' counts and shares take in part of that weight.", "The d shell of Lu is wide enough to take in part of the neighbours' states, so its weight in the filled states can be too high.", "r²SCAN puts Lu's filled 4f levels too high, so their centre is too shallow.", "These states are calculated without spin–orbit coupling, which would split Lu 4f and Se 4p.", "The remaining notes are on the crystal's structure and ground state.", "r²SCAN puts Cu's and Ag's filled d levels too high, so such a compound's gap is typically 0.6 to 1.1 eV too narrow, and can close."], "structure": {"cell": {"a": 4.143, "b": 6.815, "c": 13.558}, "sites": [["Ag", "4a", 0.013, 0.2081, 0.377], ["Lu", "4a", 0.2283, 0.7109, 0.3711], ["Se", "4a", 0.2274, 0.585, 0.7261], ["Se", "4a", 0.2323, 0.9827, 0.528]], "relaxed_in": "r²SCAN", "starting_structure": "a calculated one from the Materials Project"}, "values": {"filled_shells": {"Ag 4d": {"electrons_per_atom": 9.8, "centre_eV": -3.61, "lower_mark_eV": -4.6, "upper_mark_eV": -1.9}, "Lu 5d": {"electrons_per_atom": 1.9, "centre_eV": null, "lower_mark_eV": null, "upper_mark_eV": -1.4}, "Lu 4f": {"electrons_per_atom": 14.0, "centre_eV": -5.03, "lower_mark_eV": -5.1, "upper_mark_eV": -5.0}, "Se 4p": {"electrons_per_atom": 4.8, "centre_eV": -2.84, "lower_mark_eV": -4.8, "upper_mark_eV": -0.9}}, "shares_within_0.3_eV_of_the_valence_band_top_percent": {"Se 4p": 73, "Ag 4d": 20, "Lu 5d": 3, "the rest": 3}, "shares_within_0.3_eV_of_the_conduction_band_bottom_percent": {"Lu 5d": 67, "Se 4p": 7, "Ag 4d": 1, "the rest": 25}, "shares_of_the_highest_filled_state_percent": {"Se 4p": 77, "Ag 4d": 20, "Lu 5d": 2, "the rest": 1}, "shares_of_the_lowest_empty_state_percent": {"Lu 5d": 76, "Se 4p": 5, "Ag 4d": 1, "the rest": 18}}, "ground_state": {"method": "r²SCAN", "program": "our DFT code", "energy_above_hull_meV_per_atom": 6, "magnetic_order": "none"}, "notes_on_the_results": {"notes": ["Part of Lu 5d lies far down, among the s bands, which pull its lower mark down to −12.9 eV, and can pull its centre too, which comes out at −4.11 eV, so neither is given as a value."]}, "run_times": {"this_property": ["Our DFT code, r²SCAN single point with density of states (16 atoms, 72 k-points, 448-point k-mesh for the density of states): 1.8 min on 16 vCPUs (AMD EPYC)."]}}